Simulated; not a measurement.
{"material": "amorphous Sc₀.₉Hf₀.₁O₁.₅₅ on GaN", "family": "amorphous insulators on GaN and silicon carbide", "design": {"channel": "GaN", "host": "Sc", "guest": "Hf", "share": 0.1, "nitrogen": 0}, "what": "one cell of amorphous Sc₀.₉Hf₀.₁O₁.₅₅", "formula": "Hf4Sc36O62", "method": "Quenched from the melt with the learned potential PET-MAD, which also gave the vibrations, and relaxed with its cell in r²SCAN (our DFT code). The gap with vibrations is from one snapshot, so its difference from the gap at rest is noisy. A gap is at Γ. It passes over one filled level for every 20 anions, and up to as many empty ones that are spread over fewer than ten atoms. Our DFT code is version 0.2.0, and VASP is version 6.6.1, in our patched build r10. PET-MAD gives forces in two ways, as the gradient of its energy and by a quicker direct prediction, which needn't agree with it. This cell was quenched with the gradient, and the glasses in the method's own check against measurements with the direct forces. The optical permittivity is from r²SCAN in VASP.", "check_against_measurements": {"summary": "Barriers for holes were compared with 18 photoemission values from three groups, mostly of simple oxides on GaN. A change of insulator within one group's values was 0.63 eV off, against 1.03 eV for predicting no change, but among the metal oxides alone it was hardly better than predicting no change. Barriers for electrons failed the same check (1.6 eV off, no better than no change), and oxynitrides, the interface's own dipole and the other properties are unchecked.", "properties": {"barrier for holes": {"bar": "missed, with an error in a change of 0.63 eV, where 0.5 was allowed and predicting no change gives 1.03", "least_change_taken_as_resolved": "0.65 eV"}}, "failed": {"barrier for electrons": "an error in a change of 1.63 eV, against a bar of 0.50 and 1.60 for predicting no change"}}, "known_limit": "Against 12 measured cases on GaN and SiC, ten of this method's conduction edges were within about 0.8 eV, as often high as low. MgO's was about 3 eV too low, and that of an oxide of Al and Ti 1.5 eV too high. So a change in the barrier for electrons between insulators was no better than predicting none.", "caveats": ["By our own rule, a cell is partly crystallised if its cations' strongest Bragg peak is over half a perfect crystal's. Glassy ones have 0.15 to 0.4 of it, and some lie between.", "The hybrid's gaps of these glasses can miss those of real films by about 2 eV either way. Silica's is 9.9 eV against a measured 8.9 (Afanas'ev and Stesmans, 2000), and MgO's barriers on GaN are 2.3 eV for holes and 0.1 for electrons, against a measured 1.2 and 2.8 (Supardan and colleagues, 2019)."], "quench_ps": 13.8, "partly_crystallised": false, "density_g_cm3": 4.326, "optical_permittivity_zz": 4.134, "gap_ev": {"r2scan": 4.355, "hse06": 5.535, "dielectric_dependent_pbe0": 6.219, "dielectric_dependent_pbe0_with_vibrations": 5.864}, "cations": {"Hf": {"anions_around": 6.5, "median_bond_angstrom": 2.13}, "Sc": {"anions_around": 5.75, "median_bond_angstrom": 2.101}}, "largest_force_left_ev_angstrom": 0.028, "structure_from_learned_potential": {"lattice_angstrom": [[10.851, 0.0, 0.0], [0.0, 10.851, 0.0], [0.0, 0.0, 10.851]], "sites_fractional": [["O", 0.3352, 0.5056, 0.4869], ["Sc", 0.4388, 0.8901, 0.0801], ["Sc", 0.5488, 0.9127, 0.3974], ["Sc", 0.5947, 0.658, 0.02], ["O", 0.3647, 0.3093, 0.8961], ["O", 0.159, 0.3387, 0.4696], ["O", 0.9393, 0.9442, 0.8993], ["Sc", 0.9642, 0.9866, 0.4865], ["Sc", 0.5303, 0.9192, 0.7504], ["Sc", 0.4591, 0.1675, 0.6229], ["O", 0.8868, 0.457, 0.0748], ["O", 0.4931, 0.4051, 0.3449], ["Sc", 0.0429, 0.4291, 0.8685], ["Sc", 0.2064, 0.8881, 0.667], ["O", 0.6271, 0.5385, 0.1532], ["O", 0.3839, 0.8039, 0.7004], ["O", 0.5359, 0.7649, 0.1765], ["O", 0.9443, 0.5973, 0.5181], ["Sc", 0.0281, 0.6588, 0.3654], ["O", 0.2811, 0.984, 0.529], ["Sc", 0.1188, 0.8707, 0.9414], ["Hf", 0.3459, 0.694, 0.8578], ["O", 0.6794, 0.5374, 0.3951], ["O", 0.4966, 0.795, 0.9121], ["O", 0.6977, 0.921, 0.8151], ["Sc", 0.7721, 0.4648, 0.2471], ["O", 0.7761, 0.2999, 0.5387], ["Sc", 0.7595, 0.6552, 0.5166], ["O", 0.3374, 0.2025, 0.3478], ["Sc", 0.8587, 0.8959, 0.7319], ["O", 0.4234, 0.7647, 0.418], ["O", 0.688, 0.7949, 0.4084], ["Sc", 0.3246, 0.4072, 0.0516], ["O", 0.4864, 0.3495, 0.659], ["O", 0.4247, 0.5533, 0.9597], ["O", 0.2089, 0.3025, 0.172], ["O", 0.3829, 0.97, 0.2488], ["Sc", 0.2058, 0.154, 0.4819], ["O", 0.3636, 0.5567, 0.7268], ["O", 0.1182, 0.0144, 0.0758], ["O", 0.8535, 0.9561, 0.1622], ["Sc", 0.7898, 0.5355, 0.771], ["Sc", 0.9499, 0.2885, 0.476], ["O", 0.0218, 0.8641, 0.6349], ["Sc", 0.9041, 0.6431, 0.0384], ["O", 0.8374, 0.7144, 0.6884], ["Hf", 0.2661, 0.1206, 0.1839], ["O", 0.2802, 0.2149, 0.6526], ["O", 0.1097, 0.486, 0.7039], ["Hf", 0.5021, 0.1629, 0.9726], ["O", 0.7, 0.2886, 0.1907], ["O", 0.9688, 0.2134, 0.1367], ["Sc", 0.7582, 0.9518, 0.988], ["O", 0.8728, 0.6408, 0.2426], ["O", 0.6658, 0.5418, 0.6332], ["O", 0.1217, 0.5295, 0.273], ["O", 0.7594, 0.7587, 0.0437], ["O", 0.147, 0.0299, 0.3208], ["O", 0.8757, 0.1279, 0.3846], ["Sc", 0.2874, 0.4033, 0.3382], ["O", 0.3496, 0.5362, 0.1982], ["O", 0.3374, 0.068, 0.012], ["O", 0.56, 0.219, 0.4785], ["O", 0.665, 0.5385, 0.8938], ["O", 0.5542, 0.9933, 0.5715], ["Sc", 0.202, 0.6444, 0.1416], ["Sc", 0.0392, 0.9087, 0.2102], ["Sc", 0.0362, 0.3839, 0.1755], ["Sc", 0.9905, 0.1224, 0.9796], ["O", 0.0416, 0.1371, 0.5534], ["O", 0.955, 0.6049, 0.8548], ["Sc", 0.5138, 0.5893, 0.2852], ["Sc", 0.5041, 0.4372, 0.8218], ["O", 0.1804, 0.7173, 0.5449], ["Sc", 0.3563, 0.6671, 0.5628], ["O", 0.9427, 0.8406, 0.3605], ["Sc", 0.7687, 0.3269, 0.9843], ["O", 0.1856, 0.9926, 0.8139], ["O", 0.154, 0.4962, 0.0182], ["Sc", 0.2546, 0.1594, 0.8367], ["Sc", 0.7173, 0.1202, 0.4925], ["O", 0.606, 0.2995, 0.907], ["Sc", 0.8105, 0.1394, 0.2107], ["O", 0.1662, 0.7419, 0.8022], ["O", 0.5825, 0.011, 0.041], ["O", 0.867, 0.3744, 0.8332], ["O", 0.8155, 0.9964, 0.588], ["O", 0.1649, 0.7733, 0.2776], ["O", 0.4364, 0.2456, 0.1279], ["Sc", 0.2751, 0.8806, 0.3744], ["O", 0.2808, 0.7798, 0.0216], ["O", 0.04, 0.7586, 0.0767], ["O", 0.4599, 0.0864, 0.796], ["Sc", 0.7799, 0.8009, 0.2466], ["Sc", 0.2649, 0.4081, 0.6263], ["Hf", 0.033, 0.6644, 0.6745], ["O", 0.6441, 0.0584, 0.3205], ["O", 0.0996, 0.2453, 0.8924], ["Sc", 0.5304, 0.234, 0.2902], ["O", 0.9222, 0.3816, 0.3218], ["O", 0.7996, 0.1402, 0.9912], ["Sc", 0.6111, 0.3993, 0.5174]]}, "structure_after_r2scan": {"lattice_angstrom": [[11.032, -0.022, -0.182], [-0.022, 10.568, 0.054], [-0.182, 0.054, 10.949]], "sites_fractional": [["O", 0.3329, 0.5009, 0.4897], ["Sc", 0.4418, 0.8904, 0.0818], ["Sc", 0.5486, 0.9101, 0.3951], ["Sc", 0.5973, 0.6564, 0.0162], ["O", 0.363, 0.3078, 0.896], ["O", 0.1519, 0.3406, 0.4616], ["O", 0.9407, 0.949, 0.9025], ["Sc", 0.9574, 0.9818, 0.4902], ["Sc", 0.5306, 0.9169, 0.7512], ["Sc", 0.4562, 0.1646, 0.6172], ["O", 0.8917, 0.454, 0.0749], ["O", 0.493, 0.4097, 0.347], ["Sc", 0.04, 0.4316, 0.8714], ["Sc", 0.2074, 0.8873, 0.6664], ["O", 0.6276, 0.5379, 0.1525], ["O", 0.3818, 0.8018, 0.7045], ["O", 0.5532, 0.7717, 0.1816], ["O", 0.9456, 0.5995, 0.515], ["Sc", 0.0255, 0.6562, 0.362], ["O", 0.2845, 0.9852, 0.5306], ["Sc", 0.1235, 0.8722, 0.943], ["Hf", 0.3435, 0.691, 0.8603], ["O", 0.6845, 0.5371, 0.3916], ["O", 0.4943, 0.7956, 0.9156], ["O", 0.6997, 0.918, 0.8141], ["Sc", 0.7733, 0.4649, 0.2479], ["O", 0.777, 0.3024, 0.5365], ["Sc", 0.7637, 0.6579, 0.5134], ["O", 0.3376, 0.206, 0.3491], ["Sc", 0.8597, 0.898, 0.7367], ["O", 0.4245, 0.7592, 0.4179], ["O", 0.6919, 0.7987, 0.4065], ["Sc", 0.3245, 0.4088, 0.0514], ["O", 0.5044, 0.3412, 0.6635], ["O", 0.4305, 0.551, 0.9604], ["O", 0.2097, 0.3027, 0.1684], ["O", 0.3853, 0.9669, 0.2515], ["Sc", 0.2028, 0.1529, 0.4741], ["O", 0.357, 0.5497, 0.7284], ["O", 0.1214, 0.0149, 0.0765], ["O", 0.8508, 0.9549, 0.1621], ["Sc", 0.7867, 0.5391, 0.7698], ["Sc", 0.9484, 0.2877, 0.4773], ["O", 0.0213, 0.8652, 0.6395], ["Sc", 0.9044, 0.6459, 0.0375], ["O", 0.8399, 0.7143, 0.6843], ["Hf", 0.2682, 0.119, 0.1821], ["O", 0.2796, 0.221, 0.6486], ["O", 0.0987, 0.482, 0.7044], ["Hf", 0.4941, 0.1612, 0.9716], ["O", 0.698, 0.29, 0.1947], ["O", 0.9747, 0.2012, 0.151], ["Sc", 0.7574, 0.9563, 0.9856], ["O", 0.8731, 0.6429, 0.2375], ["O", 0.6644, 0.5503, 0.6288], ["O", 0.1227, 0.5282, 0.2696], ["O", 0.759, 0.7593, 0.0388], ["O", 0.1533, 0.0314, 0.3178], ["O", 0.8711, 0.1267, 0.3888], ["Sc", 0.2902, 0.4049, 0.3363], ["O", 0.3509, 0.5399, 0.1971], ["O", 0.3383, 0.0592, 0.0141], ["O", 0.5588, 0.2176, 0.4768], ["O", 0.6686, 0.5337, 0.8951], ["O", 0.5537, 0.9879, 0.5726], ["Sc", 0.2003, 0.6464, 0.1423], ["Sc", 0.0373, 0.9115, 0.2113], ["Sc", 0.0353, 0.3778, 0.1819], ["Sc", 0.99, 0.1255, 0.985], ["O", 0.0451, 0.1333, 0.5506], ["O", 0.9527, 0.6095, 0.8559], ["Sc", 0.5191, 0.592, 0.2832], ["Sc", 0.5, 0.4318, 0.8211], ["O", 0.1832, 0.718, 0.5504], ["Sc", 0.3581, 0.6651, 0.5661], ["O", 0.9458, 0.8408, 0.3605], ["Sc", 0.7632, 0.3356, 0.9791], ["O", 0.1864, 0.9922, 0.8123], ["O", 0.1604, 0.5019, 0.0123], ["Sc", 0.25, 0.1637, 0.8296], ["Sc", 0.7159, 0.1208, 0.4933], ["O", 0.6014, 0.2955, 0.9103], ["Sc", 0.81, 0.1407, 0.213], ["O", 0.1663, 0.739, 0.8042], ["O", 0.5854, 0.0121, 0.0386], ["O", 0.8641, 0.3751, 0.8339], ["O", 0.8152, 0.9977, 0.5922], ["O", 0.1621, 0.7741, 0.2801], ["O", 0.4334, 0.245, 0.128], ["Sc", 0.2767, 0.8798, 0.3758], ["O", 0.2839, 0.7789, 0.023], ["O", 0.0424, 0.7599, 0.0762], ["O", 0.4558, 0.0842, 0.7937], ["Sc", 0.7704, 0.8003, 0.2399], ["Sc", 0.2444, 0.4103, 0.6195], ["Hf", 0.03, 0.6662, 0.6748], ["O", 0.6414, 0.0599, 0.3201], ["O", 0.0994, 0.246, 0.8947], ["Sc", 0.5318, 0.2341, 0.2892], ["O", 0.9234, 0.3821, 0.3227], ["O", 0.8036, 0.1473, 0.9962], ["Sc", 0.6116, 0.3997, 0.5177]]}, "run_times": ["r²SCAN and HSE06 on the channel's crystal in our DFT code (4 atoms): 11 s on 16 vCPUs (Intel Xeon).", "melt and quench of the insulator on the channel with PET-MAD, 10 runs (284 atoms): 845 to 1,725 s each on 16 vCPUs (AMD EPYC, Intel Xeon).", "r²SCAN relaxation of the stack in our DFT code, 10 runs (374 atoms): 488 to 938 s each on 16 vCPUs (Intel Xeon).", "melt, quench and vibrations of the glass with PET-MAD, on its energy's gradient, 6 runs (102 atoms): 3,216 to 3,422 s each on 4 vCPUs (AMD EPYC).", "r²SCAN relaxation of the glass in our DFT code, 6 runs (102 atoms): 99 to 364 s each on 16 vCPUs (AMD EPYC, Intel Xeon).", "levels of the glass in our DFT code, once with HSE06 and twice with dielectric-dependent PBE0, 6 runs (102 atoms): 212 to 529 s each on 16 vCPUs (AMD EPYC, Intel Xeon)."]}